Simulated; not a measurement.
{"formula": "Ca2IrSi", "space_group": "R3m", "property": "one free layer's structure and bands, and the energy to peel it off the crystal", "method": {"name": "r²SCAN+rVV10", "program": "dft", "known_error": "In our tests its exfoliation energies lay within the wide scatter of measurements for three crystals and 35% under the one measurement for a fourth, and of gapless layers only graphene has been compared, whose work function it put 0.3 eV too low."}, "notes": ["Energies are for each Å² that the layer has in the crystal.", "The layer's values leave out spin–orbit coupling.", "The layer was relaxed with about 14 Å of vacuum between its images, keeping its symmetry, and wasn't tested for distortions or unstable vibrations. Its cell is converged to about 0.3% by its stress, with any steps made between relaxations in fixed cells.", "The space group and the ground state are the bulk crystal's, as are the sizes of the errors in the later notes, though their warnings about the method hold for the layer too."], "caution": "Some of these results are doubtful; see the notes after them.", "structure": {"free_layer": {"layer_group_in_its_standard_setting": "p-6m2", "cell": {"a": 4.15, "b": 4.15, "gamma": 120.0}, "columns": ["element", "x", "y", "height_Å"], "atoms": [["Ca", 0.0, 0.0, -1.834], ["Ca", 0.0, 0.0, 1.834], ["Ir", 0.3333, 0.6667, 0.0], ["Si", 0.6667, 0.3333, 0.0]], "relaxed_in": "r²SCAN+rVV10"}, "bulk_crystal": {"cell": {"a": 4.072, "c": 22.945}, "sites": [["Ca", "3a", 0, 0, 0], ["Ca", "3a", 0, 0, 0.1734], ["Ir", "3a", 0, 0, 0.4198], ["Si", "3a", 0, 0, 0.7534]], "relaxed_in": "r²SCAN+rVV10", "starting_structure": "a calculated one from the Alexandria database"}}, "values": {"exfoliation_energy_meV_per_Å2": 50.0, "exfoliation_energy_meV_per_atom": 180, "layer_band_gap_eV": 0.0, "layer_states_at_fermi_level_per_eV_per_atom": 0.66, "layer_work_function_eV": 2.85, "layer_magnetic_order": "none", "layer_thickness_between_outermost_nuclei_Å": 3.67, "layer_strain_when_freed_percent": 1.9, "layer_spacing_in_the_crystal_Å": 7.65, "shortest_contact_between_layers_Å": 4.36}, "ground_state": {"method": "r²SCAN+rVV10", "program": "dft", "energy_above_hull_meV_per_atom": 61, "magnetic_order": "none"}, "notes_on_the_results": {"notes": ["Those differ slightly, which adds to the error of any difference between the runs, and can by itself fail a check.", "The shortest contact between the crystal's layers is Ca–Ca, which may be partly a chemical bond, unlike those in the van der Waals crystals of our tests."]}, "run_times": {"this_property": ["r²SCAN+rVV10 single point (4 atoms, 1,764 k-points): 59 s on 4 vCPUs (AMD EPYC).", "r²SCAN+rVV10 single point (4 atoms, 1,764 k-points): 25 s on 16 vCPUs (AMD EPYC).", "r²SCAN+rVV10 single point, 4 runs (4 atoms, 196 k-points, cell with vacuum): from 19 s to 2.2 min (spin-polarised) on 4 vCPUs (AMD EPYC), summing to 4.7 min.", "r²SCAN+rVV10 relaxation in a fixed cell, 3 runs (4 atoms, 196 k-points, cell with vacuum, 4 steps): 44 to 56 s each on 4 vCPUs (AMD EPYC), summing to 2.5 min.", "r²SCAN+rVV10 single point with band energies (4 atoms, 196 k-points, bands at 96 k-points, cell with vacuum): 29 s on 4 vCPUs (AMD EPYC).", "Together these used 41 vCPU-minutes."]}}